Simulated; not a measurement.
{"formula": "FrK2Yb(PO4)2", "space_group": "P-3m1", "property": "Bader charges", "method": {"name": "r²SCAN, with Bader's analysis of the density", "program": "our DFT code", "known_error": "In our tests on over 100 crystals, our DFT code's and VASP's mean charges of an element differed by 0.01 e in the median, and by about 0.3 e at most, in perchlorates, where our DFT code's match a calculation with all the electrons."}, "notes": ["A Bader charge is not an oxidation state: in a salt it's usually smaller, and in an alloy it also counts how the atoms share the space.", "Our own script averages the atoms' charges, and gives any maximum of the density on a bond between two like atoms of a non-metal or metalloid to those atoms.", "The values leave out spin–orbit coupling.", "The remaining notes are on the crystal's structure and ground state.", "Nearly all the compounds of Fr from which the hull is built are copies of like elements' compounds, so a missing competing phase is likelier than usual.", "r²SCAN binds trivalent Yb too weakly, by about 0.6 eV for each Yb atom beyond its usual error, and divalent YbCl₂ by 0.4, in our tests against measurement. It also puts Yb's filled 4f levels too high, which narrows the gap of a compound of divalent Yb or closes it.", "Beside the open 4f shell of trivalent Ce, Eu or Yb, the gap in r²SCAN usually opens at the 4f levels, and was 4 to 8 times too narrow in our tests on five oxides.", "With spin–orbit coupling a gap in r²SCAN is usually too narrow, so it needn't be nearer the real one than the gap without.", "r²SCAN can choose the wrong magnetic order, or give one to a crystal that really has none."], "caution": "The crystal's structure or ground state is in some doubt; see the notes after the results.", "values": {"mean_charges_e": {"Fr": 0.9, "K": 0.87, "Yb": 2.26, "P": 3.86, "O": -1.58}, "mean_basin_volumes_Å3": {"Fr": 35.4, "K": 19.0, "Yb": 12.1, "P": 2.8, "O": 16.3}}, "structure": {"cell": {"a": 5.648, "c": 8.009}, "sites": [["Fr", "1a", 0, 0, 0], ["K", "2d", "1/3", "2/3", 0.2541], ["Yb", "1b", 0, 0, 0.5], ["P", "2d", "1/3", "2/3", 0.7258], ["O", "2d", "1/3", "2/3", 0.9148], ["O", "6i", 0.1847, 0.8153, 0.6582]], "relaxed_in": "r²SCAN", "starting_structure": "a guess, made by putting other elements into another crystal's structure, with its cell estimated from like compounds, by learned potentials and a fit to DFT's volumes"}, "ground_state": {"method": "r²SCAN", "program": "our DFT code", "energy_above_hull_meV_per_atom": 0, "magnetic_order": "ferromagnetic", "kind_of_order_is_decided_in_this_method": false}, "notes_on_the_results": {"notes": ["The remaining notes are on the crystal's structure and ground state.", "The magnetic order is undecided, since the lowest states are too close to rank with confidence.", "The gap depends on the order: in r²SCAN and on the same k-points, another state, with opposed spins and no net moment, has a gap that is 0.08 eV wider."]}, "run_times": {"this_property": ["Our DFT code, r²SCAN single point with Bader charges (14 atoms, 288 k-points, spin-polarised): 78 s on 16 vCPUs (Intel Xeon)."]}}